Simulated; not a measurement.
{"formula": "YbCoGaO4", "space_group": "R3m", "property": "relaxed structure and formation energy", "method": {"name": "r²SCAN+U (U = 2.3 eV on Co)", "program": "our DFT code", "known_error": "On oxides and halides with a U in our tests, it missed measured formation enthalpies by 0.03 eV per atom and volumes by 1% on average."}, "notes": ["A learned potential took the relaxation's first steps, and DFT finished it. No distortion of lower symmetry was looked for, except any that an order of spins or orbitals brings, so the crystal may be unstable against one.", "The values with spin–orbit coupling rest on a further run, with no atom moved and the spins started along c. All the others leave it out. In our tests on six compounds, our DFT code and VASP differed by 0.01 eV per atom on average in the coupling's effect on the formation energy.", "The hull is built from a list of measured and predicted phases of these elements, in the same method. Most of those were relaxed by a learned potential and then loosely by DFT, which in a few left the potential's cell as it was.", "The energies of the metals with a U, and of O₂, F₂ and Cl₂, each have a shift that is fitted to measured formation enthalpies.", "A label such as O1 counts that element's sites, in the structure's order.", "The formation energy is relative to fcc Yb, Co's fitted energy, α-Ga and O₂'s fitted energy.", "Our list of phases has no other structure of this formula, so none was compared.", "r²SCAN binds trivalent Yb too weakly, by about 0.6 eV for each Yb atom beyond its usual error, and divalent YbCl₂ by 0.4, in our tests against measurement. It also puts Yb's filled 4f levels too high, which narrows the gap of a compound of divalent Yb or closes it.", "Its gap is called direct or indirect in the zone of the magnetic cell, which is 4 times as large as the crystal's primitive cell and folds its bands.", "Beside the open 4f shell of trivalent Ce, Eu or Yb, the gap in r²SCAN+U usually opens at the 4f levels, and was 4 to 8 times too narrow in our tests on five oxides.", "r²SCAN+U can choose the wrong magnetic order, or give one to a crystal that really has none."], "caution": "Some of these results are doubtful; see the notes after them.", "structure": {"cell": {"a": 3.418, "c": 24.992}, "sites": [["Yb", "3a", 0, 0, 0], ["Co", "3a", 0, 0, 0.2131], ["Ga", "3a", 0, 0, 0.7848], ["O", "3a", 0, 0, 0.1203], ["O", "3a", 0, 0, 0.2923], ["O", "3a", 0, 0, 0.7092], ["O", "3a", 0, 0, 0.8617]], "relaxed_in": "r²SCAN+U (U = 2.3 eV on Co)", "before_relaxation": {"source": "a calculated one from the Alexandria database", "space_group": "R3m", "cell": {"a": 3.482, "c": 25.126}, "sites": [["Yb", "3a", 0, 0, 0], ["Co", "3a", 0, 0, 0.214], ["Ga", "3a", 0, 0, 0.7866], ["O", "3a", 0, 0, 0.1262], ["O", "3a", 0, 0, 0.2905], ["O", "3a", 0, 0, 0.7118], ["O", "3a", 0, 0, 0.8644]]}}, "values": {"formation_energy_eV_per_atom": -2.407, "energy_above_hull_meV_per_atom": 20, "band_gap_eV": 0.72, "gap_is_direct": true, "least_direct_gap_eV": 0.72, "density_g_per_cm3": 7.21, "volume_Å3_per_atom": 12.04, "magnetic_order": "antiferromagnetic", "kind_of_order_is_decided_in_this_method": true, "net_moment_μB_per_formula_unit": 0.0, "formation_energy_with_spin_orbit_eV_per_atom": -2.423, "band_gap_with_spin_orbit_eV": 0.65, "dimensions_of_bonding": 3, "is_polar": true, "nearest_neighbours_Å": {"Ga–O": 1.89, "Co–O": 1.98, "Yb–O": 2.22}, "neighbours": {"Yb": "6 O (3 at 2.22 and 3 at 2.24 Å) [YbO₆ octahedron, angles 80 to 100°; 1 more O at 3.01 Å]", "Co": "5 O (1 at 1.98, 3 at 2.02 and 1 at 2.32 Å) [distorted CoO₅ trigonal bipyramid]", "Ga": "5 O (1 at 1.89, 1 at 1.92 and 3 at 1.97 Å) [GaO₅ trigonal bipyramid]", "O1": "3 Ga at 1.97 Å and 1 Co at 2.32 Å", "O2": "1 Co at 1.98 Å and 3 Yb at 2.22 Å", "O3": "1 Ga at 1.89 Å and 3 Yb at 2.24 Å", "O4": "1 Ga at 1.92 Å and 3 Co at 2.02 Å"}, "shortest_distances_of_other_pairs_Å": {"Co–Ga": 3.09, "Yb–Yb": 3.42, "Co–Co": 3.42, "Ga–Ga": 3.42, "Yb–Ga": 3.55, "Yb–Co": 3.59}, "lowest_mixture_of_other_formulas": [{"formula": "Yb3Ga5O12", "space_group": "Ia-3d", "share_of_atoms": 0.571, "formation_energy_eV_per_atom": -2.742, "structure_is_from": "the Materials Project"}, {"formula": "CoO", "space_group": "P6_3mc", "share_of_atoms": 0.286, "formation_energy_eV_per_atom": -1.233, "structure_is_from": "the Materials Project"}, {"formula": "Yb2O3", "space_group": "Ia-3", "share_of_atoms": 0.143, "formation_energy_eV_per_atom": -3.558, "structure_is_from": "the Materials Project"}], "energy_above_that_mixture_meV_per_atom": 20}, "notes_on_the_results": {"notes": ["Through its 6 O, Yb shares edges with 6 Yb, and corners with 3 Co and 3 Ga. Through its 5 O, Co shares edges with 3 Ga, and corners with 3 Yb and 6 Co (Co–O–Co 115°). Through its 5 O, Ga shares edges with 3 Co, and corners with 3 Yb and 6 Ga (Ga–O–Ga 120°).", "The CoO in the mixture lies 4 meV per atom below its usual form, which is in space group Fm-3m (COD 1533087).", "Occupations of the d shells' natural orbitals, out of 1 for each spin, with U = 2.3 eV on Co: Co, majority 1.00 × 2, 0.99 × 3 and minority 0.99 × 2, 0.12, 0.09 × 2.", "The electrons with a U may settle in several states, and this is the lowest that a search found in this cell."]}, "run_times": {"relaxation_and_ground_state": ["The learned potential PET-OMat, first guess at the structure, which DFT may not use (7 atoms): 8 s on 4 vCPUs (Intel Xeon).", "Our DFT code, r²SCAN+U single point, 21 runs: from 12 s (7 atoms, 169 k-points, light settings) to 5.0 min (28 atoms, 16 k-points, spin-polarised, light settings) on 4 vCPUs (Intel Xeon), summing to 29 min.", "Our DFT code, r²SCAN+U single point, 8 runs (spin-polarised): from 36 s (28 atoms, 48 k-points, light settings) to 7.7 min (28 atoms, 200 k-points) on 16 vCPUs, summing to 20 min.", "Our DFT code, r²SCAN+U search for the lowest filling of the orbitals, 2 runs (spin-polarised, light settings): 39 s (7 atoms, 49 k-points) and 3.2 min (28 atoms, 12 k-points) on 4 vCPUs (Intel Xeon).", "Our DFT code, r²SCAN+U relaxation, 4 runs (spin-polarised): from 94 s (7 atoms, 338 k-points, 7 steps) to 5.6 min (28 atoms, 60 k-points, 6 steps) on 16 vCPUs (Intel Xeon), summing to 14 min.", "Our DFT code, r²SCAN+U single point with band energies, 3 runs (28 atoms, spin-polarised): from 5.8 min (36 k-points, bands at 15 k-points) to 23 min (200 k-points, bands at 145 k-points) on 16 vCPUs (Intel Xeon), summing to 49 min.", "Our DFT code, r²SCAN+U+SOC single point with band energies (28 atoms, 36 k-points, bands at 15 k-points): 19 min on 16 vCPUs (Intel Xeon).", "Together these used 30 vCPU-hours."]}}